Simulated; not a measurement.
{"formula": "Cs3Ce2BiTe6", "space_group": "C2/m", "property": "electric field gradients and quadrupole couplings", "method": {"name": "r²SCAN+rVV10", "program": "dft", "known_error": "In our tests on 74 crystals, none a known magnet or with a U, 83 quadrupole couplings lay typically 10% from the measured ones, but small ones can be far off, and in four salts with nearly degenerate d orbitals Fe's Mössbauer splittings were mostly 1.6 to 3 times too large."}, "notes": ["The gradients are for atoms at rest. Vzz is the tensor's principal value of largest size. A coupling is the size of eQVzz/h, for the isotope's tabulated quadrupole moment Q (Stone, IAEA, INDC(NDS)-0833, 2021, and for Bi arXiv:2503.19488). A site's number counts its element's sites in the structure's order. The gradients are calculated with harder PAW data than usual, which can change the gradients at elements other than Bi by about a tenth.", "Spin–orbit coupling is left out, which can move the gradients at and beside Ce, Bi and Te. In our tests it moved some heavy elements' by next to nothing, and Bi's in Bi₂Se₃ by over half.", "The gradients are those of the magnetic state, whose order, uneven filling of the orbitals or slight distortion can give a site a gradient or an asymmetry that the structure's symmetry forbids. Where it makes a site's atoms differ, the largest is given. An NQR line leaves out the hyperfine field of that order, which would split it.", "The remaining notes are on the crystal's structure and ground state.", "r²SCAN leaves the 4f electron of trivalent Ce at the Fermi level, which can make an insulator a metal. A partly filled 4f shell has several states in r²SCAN, and a calculation can end in one that is up to 0.1 eV per atom above the lowest.", "With spin–orbit coupling a gap in r²SCAN+rVV10 is usually too narrow, so it needn't be nearer the real one than the gap without.", "r²SCAN+rVV10 can choose the wrong magnetic order, or give one to a crystal that really has none."], "caution": "The crystal's structure or ground state is in some doubt; see the notes after the results.", "values": {"sites": {"Cs1": {"Vzz_1e21_V_per_m2": -9.2, "asymmetry": 0.12, "isotope": "133Cs", "quadrupole_coupling_size_MHz": 0.763, "highest_NQR_line_MHz": 0.163}, "Cs2": {"Vzz_1e21_V_per_m2": -9.04, "asymmetry": 0.04, "isotope": "133Cs", "quadrupole_coupling_size_MHz": 0.75, "highest_NQR_line_MHz": 0.161}, "Ce": {"Vzz_1e21_V_per_m2": null}, "Bi": {"Vzz_1e21_V_per_m2": -8.35, "asymmetry": 0.04, "Vzz_axis": "at 56° to its shortest bond (to Te)", "isotope": "209Bi", "quadrupole_coupling_size_MHz": 85.2, "highest_NQR_line_MHz": 14.2}, "Te1": {"Vzz_1e21_V_per_m2": 22.7, "asymmetry": 0.01}, "Te2": {"Vzz_1e21_V_per_m2": 22.7, "asymmetry": 0.01}}}, "structure": {"cell": {"a": 8.072, "b": 13.985, "c": 9.248, "beta": 106.93}, "sites": [["Cs", "2a", 0, 0, 0], ["Cs", "4g", 0, 0.332, 0], ["Ce", "4h", 0, 0.1665, 0.5], ["Bi", "2d", 0, 0.5, 0.5], ["Te", "4i", 0.2362, 0, 0.6966], ["Te", "8j", 0.23, 0.3353, 0.6958]], "relaxed_in": "r²SCAN+rVV10", "starting_structure": "a calculated one from the Alexandria database"}, "ground_state": {"method": "r²SCAN+rVV10", "program": "dft", "energy_above_hull_meV_per_atom": 6, "magnetic_order": "antiferromagnetic", "kind_of_order_is_decided_in_this_method": false}, "notes_on_the_results": {"notes": ["In 10²¹ V/m², Vzz comes out as +2.28 (asymmetry 0.03) at Ce. That isn't given as a value, since the f shell may be partly filled, and this calculation can't be relied on for which of its orbitals are filled.", "By Löwdin's projections, Bi's p orbital along the axis of Vzz holds 0.83 electrons, and the two across it 0.80 each on average. These counts move charge from anions to cations, so they compare only between sites with like neighbours, and to about 0.03 electron. In our tests an imbalance of under 0.2 electron followed the gradient poorly.", "The remaining notes are on the crystal's structure and ground state.", "The magnetic order is undecided, since the lowest states are too close to rank with confidence.", "The ground state's band edges weren't searched for again with spin–orbit coupling, so its gap with that may be too wide.", "Beside the open 4f shell of trivalent Ce, the gap in r²SCAN+rVV10 usually opens at the 4f levels, and one of this size was typically a third of HSE06's in our tests."]}, "run_times": {"this_property": ["r²SCAN+rVV10 single point with electric field gradients, with its SCF unconverged (24 atoms, 48 k-points, spin-polarised, 800 eV cutoff): 3.4 h on 16 vCPUs (Intel Xeon).", "r²SCAN+rVV10 single point with electric field gradients (24 atoms, 48 k-points, spin-polarised, 800 eV cutoff): 86 min on 16 vCPUs (Intel Xeon).", "r²SCAN+rVV10 single point (24 atoms, 48 k-points, spin-polarised): 22 min on 32 vCPUs (Intel Xeon).", "Together these used 90 vCPU-hours."]}}